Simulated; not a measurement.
{"material": "amorphous SiO₂", "defect": "interstitial Fe", "method": "These results are calculated by density functional theory, in the hybrid HSE06 unless a key names another functional. The film is modelled by 6 periodic cells, with no surface, which were chosen from 12 for a low energy, a wide gap and few dangling bonds. First the learned potential PET-MAD-S 1.6 quenched them from the melt at about 80 K/ps, with springs to keep hot anions from pairing. r²SCAN then aged each by keeping whichever of over 100 local disturbances lowered it, and r²SCAN+rVV10 relaxed it to zero stress. Plain r²SCAN then relaxed its atoms once more. Each site is a random hollow of a cell. The film only relaxes about the defect, and isn't melted or annealed with it, so an impurity that was there during growth may be bonded otherwise. The search can move the defect by a bond or more, and to another place at each charge. Our plane-wave PAW DFT code relaxed each charge at fixed volume and spin, first in r²SCAN (500 eV) from distorted starts and from the neighbouring charges' structures, and then in HSE06 (450 eV) from the best of those, at the k-point (¼, ¼, ¼), with Γ too for the band edges. Spin–orbit coupling and zero-point motion are left out. Charged cells have Kumagai and Oba's correction, and vertical levels that of Gake et al., both in our own code, with the film's dielectric constants from perturbation theory in r²SCAN, at Γ in one to three of its cells.", "known_error": "In our tests, mostly on vacancies, H and main-group guests in oxides and nitrides, a site's thermodynamic level in HSE06 moved by 0.05 eV in VASP at the same structures (root mean square), by 0.2 in a cell four times as large, and by 0.2 with 60% more starts, which moved a mean of six sites by 0.1. Most hardly moved, and a few by 1 eV or more. Those starts moved HSE06's vertical levels by 0.4 eV, and formation energies in both HSE06 and r²SCAN by 0.2, apart from two sites in Si₃N₄. Where we compared them, HSE06's gaps of such cells lay from about 1.5 eV under measured ones (SiO₂ and AlN) to about 1 over (Nb₂O₅), so whether a level near an edge is in a real film's gap isn't settled.", "check_against_measurements": "In HSE06, eleven vertical levels in amorphous oxides were 0.9 eV from measured absorption, photoemission and detrapping energies (root mean square), which misses our bar of 0.6, though an absorption also has the attraction that these leave out. The error in a change was 1.2 eV, against 2.1 for predicting none. HSE06's thermodynamic levels in two silicate glasses failed against redox potentials in melts: under 80% of pairs were in order, and changes were worse than predicting none. A melt compensates each charge and these cells don't, and the errors follow the defect's charge, by about 1 eV for each unit.", "warnings": ["Some of these results are doubtful; see the notes after them."], "definitions": "A level is the Fermi level at which two relaxed charges are equal in energy, whatever barrier lies between them. A vertical level keeps the atoms of its first charge, and has no attraction between electron and hole. Each method's edges are its own highest filled and lowest empty levels of the same cell with nothing added. They can be tail states, and they and the film's own traps can lie on the miscoordinated atoms that a fast quench leaves. U is the level at which a charge gains an electron less that at which it loses one. It is given only at sites where every carrier is on or beside the defect, and the spin on the Fe changes in both steps with no bond between anions made or broken, so its mean needn't be the difference of the mean levels. A carrier counts as spread if under about half of it lies in a sphere of 15 atoms' volume. So small a cell can't hold a shallow, hydrogen-like state. A state with no unpaired electron is spin-restricted. Each method has its own state of each charge, which is the lowest that it found, except that one with a spread carrier has to be 0.7 eV lower to count, and one with a carrier trapped elsewhere 0.5 eV. Charges that weren't tried can be lower, as the film itself can trap further carriers. A bond is any contact within 0.45 Å of the covalent radii's sum that no third atom bridges at over 80°. Formation energies have the Fermi level at the method's own valence edge, and exchange atoms with bcc Fe. They leave out what the glass itself gained, where undoing the defect shows a gain. If the Fe held all the change, its formal valence would be the charge. An atom's spin or share is that in its Voronoi cell.", "charges_tried": ["+2", "+1", "0"], "charges_left_out_as_too_large_for_the_cell": ["+4", "+3"], "site": "6 of 6", "place_angstrom": [8.47, 7.77, 0.27], "the_host_cells_atoms_by_number_of_bonds_in_r2scan": {"O": {"2": 72}, "Si": {"4": 36}}, "structure_before_relaxing_made_from_the_r2scan_host": {"lattice_angstrom": [[11.895, -0.315, -0.535], [-0.315, 11.763, -0.245], [-0.535, -0.245, 11.568]], "positions_angstrom": {"O1": [7.01, 2.31, 7.44], "O2": [3.79, 7.68, 5.48], "O3": [6.27, 6.72, 5.61], "O4": [5.13, 6.77, 0.76], "O5": [3.93, 9.84, 2.13], "O6": [6.2, 2.15, 0.77], "O7": [4.77, 0.91, 2.58], "O8": [8.99, 0.63, 6.83], "O9": [10.83, 5.07, 5.82], "O10": [11.4, 1.51, 8.77], "O11": [4.18, 3.23, 3.4], "O12": [0.66, 2.2, 5.0], "O13": [10.05, 10.08, 6.47], "O14": [0.04, 6.63, 8.41], "O15": [2.13, 10.5, 0.28], "O16": [8.41, 5.44, 6.81], "O17": [2.08, 1.24, 6.97], "O18": [3.14, 10.77, 6.29], "O19": [2.69, 3.73, 0.5], "O20": [10.22, 3.77, 8.01], "O21": [8.09, 3.7, -0.16], "O22": [11.34, 9.87, 0.41], "O23": [8.19, 1.07, -0.55], "O24": [7.39, 6.51, 1.95], "O25": [7.14, 1.1, 5.07], "O26": [2.71, 5.65, 10.67], "O27": [1.07, 5.8, 0.58], "O28": [11.13, 7.71, 5.82], "O29": [10.66, 0.18, 4.89], "O30": [2.34, 1.82, 2.39], "O31": [4.39, 5.68, 4.0], "O32": [10.57, 6.44, 10.13], "O33": [2.72, 7.92, 7.86], "O34": [10.15, 0.17, 10.63], "O35": [3.76, 1.35, 0.21], "O36": [8.92, 3.07, 5.81], "O37": [5.31, 3.92, 5.64], "O38": [3.78, 5.61, 7.1], "O39": [8.96, 4.37, 2.26], "O40": [5.44, 11.28, 0.52], "O41": [9.53, -0.34, 1.28], "O42": [0.64, 4.11, 9.96], "O43": [2.88, 8.02, 0.55], "O44": [6.59, 4.36, 3.34], "O45": [10.07, 8.13, 8.19], "O46": [5.7, 10.63, 5.77], "O47": [10.46, 4.79, 0.2], "O48": [4.04, 7.93, 10.1], "O49": [5.84, 2.22, 9.77], "O50": [2.49, 10.02, 9.41], "O51": [0.55, 3.34, 7.46], "O52": [8.44, 6.0, 4.28], "O53": [2.68, 3.6, 5.96], "O54": [6.37, 9.0, 1.28], "O55": [4.45, 3.1, 7.88], "O56": [3.46, 1.0, 4.77], "O57": [0.42, 8.62, 10.13], "O58": [10.0, 2.28, 0.91], "O59": [5.52, 7.82, 3.32], "O60": [1.1, 1.72, 0.12], "O61": [11.25, 7.17, 1.14], "O62": [8.12, 10.59, 4.76], "O63": [6.15, 10.86, 3.13], "O64": [8.51, 7.96, 6.07], "O65": [1.36, 9.08, 2.39], "O66": [5.13, 0.51, 7.88], "O67": [4.7, 9.65, 8.07], "O68": [0.16, 11.23, 9.79], "O69": [-0.16, 0.5, 3.05], "O70": [0.94, 11.39, 4.85], "O71": [10.65, 9.41, 2.6], "O72": [1.41, 6.48, 6.14], "Si73": [6.69, 2.12, 11.11], "Si74": [2.58, 0.16, 5.86], "Si75": [11.22, 7.31, 8.96], "Si76": [-0.22, 8.99, 2.05], "Si77": [2.59, 9.38, 1.37], "Si78": [11.45, 6.03, 0.0], "Si79": [4.05, 4.07, 6.67], "Si80": [5.48, 10.26, 1.8], "Si81": [9.93, 8.48, 6.62], "Si82": [5.12, 0.99, 1.01], "Si83": [1.14, 10.05, 10.3], "Si84": [6.65, 11.24, 4.6], "Si85": [9.39, 3.79, 0.82], "Si86": [8.01, 1.81, 6.27], "Si87": [10.57, 10.74, 1.59], "Si88": [7.88, 6.53, 5.71], "Si89": [9.61, 0.86, 0.18], "Si90": [4.62, 10.83, 6.95], "Si91": [1.51, 4.69, 11.2], "Si92": [9.32, 11.23, 5.64], "Si93": [5.01, 7.03, 4.63], "Si94": [6.11, 7.49, 1.82], "Si95": [2.91, 6.91, 6.63], "Si96": [7.85, 5.31, 2.94], "Si97": [2.47, 2.16, 0.8], "Si98": [-0.25, 3.35, 8.85], "Si99": [0.13, 0.71, 4.62], "Si100": [1.46, 2.62, 6.36], "Si101": [9.59, 4.33, 6.61], "Si102": [5.17, 4.27, 4.07], "Si103": [5.61, 2.02, 8.21], "Si104": [-0.3, 0.79, 10.53], "Si105": [3.52, 8.88, 8.88], "Si106": [3.64, 1.73, 3.36], "Si107": [3.45, 6.96, 11.27], "Si108": [-0.07, 6.61, 6.78], "Fe109": [8.47, 7.77, 0.27]}}, "gap_in_hse06_ev": 7.48, "gap_in_r2scan_ev": 6.37, "levels": [{"charges": "+2/+1", "above_valence_edge_in_hse06_ev": 3.27, "below_conduction_edge_in_hse06_ev": 4.21, "above_valence_edge_in_r2scan_ev": 1.99}, {"charges": "+1/0", "above_valence_edge_in_hse06_ev": 3.79, "below_conduction_edge_in_hse06_ev": 3.69, "above_valence_edge_in_r2scan_ev": 3.12}], "vertical_levels": [{"from_charge": "+2", "to_charge": "+1", "above_valence_edge_in_hse06_ev": 4.45, "below_conduction_edge_in_hse06_ev": 3.03}, {"from_charge": "+1", "to_charge": "+2", "above_valence_edge_in_hse06_ev": -0.21, "below_conduction_edge_in_hse06_ev": 7.69, "notes_on_hse06": ["Here it lies within the valence band."]}, {"from_charge": "+1", "to_charge": "0", "above_valence_edge_in_hse06_ev": 5.3, "below_conduction_edge_in_hse06_ev": 2.18}, {"from_charge": "0", "to_charge": "+1", "above_valence_edge_in_hse06_ev": 2.23, "below_conduction_edge_in_hse06_ev": 5.25}], "u_by_charge_in_hse06_ev": {"+1": 0.52}, "states_in_hse06": [{"charge": "+2", "unpaired_electrons": 4, "carriers": "on or beside the defect", "lowest_of_the_charges_tried_at_fermi_levels": "below 3.27 eV", "formation_energy_in_r2scan_ev": -2.7, "correction_included_in_hse06_ev": 2.05, "bonds_of_the_added_Fe": "O at 2.00, O at 2.00, O at 2.05, O at 2.28 Å", "atoms_with_most_spin": [{"atom": "Fe109", "spin": 3.76}], "other_minima": [{"uncorrected_energy_over_this_in_hse06_ev": 0.24, "unpaired_electrons": 4}], "unpaired_electrons_tried_in_either_method": [0, 2, 4], "starts": {"HSE06": 2, "r²SCAN": 18}, "largest_force_ev_per_angstrom": 0.014, "relaxed_positions_of_atoms_that_moved_over_0.15_angstrom": {"O11": [4.27, 3.14, 3.52], "O13": [10.18, 10.02, 6.17], "O23": [8.21, 0.99, -0.4], "O29": [10.59, 0.15, 4.69], "O41": [9.63, -0.34, 1.43], "O49": [5.89, 2.06, 9.8], "O56": [3.27, 0.93, 4.7], "O69": [0.05, 0.42, 3.03], "O70": [0.81, 11.33, 5.01], "O71": [10.89, 9.37, 2.72], "Fe109": [11.68, 9.31, 4.61]}}, {"charge": "+1", "unpaired_electrons": 3, "carriers": "on or beside the defect", "lowest_of_the_charges_tried_at_fermi_levels": "above 3.27 eV and below 3.79 eV", "formation_energy_in_r2scan_ev": -0.71, "correction_included_in_hse06_ev": 0.59, "bonds_of_the_added_Fe": "O at 1.77, O at 1.98, Si at 2.46 Å", "atoms_with_most_spin": [{"atom": "Fe109", "spin": 3.24}, {"atom": "Si87", "spin": -0.27, "from_the_added_atom_angstrom": 2.5, "bonds": "O at 1.60, O at 1.61, O at 1.62, Fe at 2.46 Å"}], "other_minima": [{"uncorrected_energy_over_this_in_hse06_ev": 0.09, "unpaired_electrons": 3}, {"uncorrected_energy_over_this_in_hse06_ev": 0.74, "unpaired_electrons": 5}], "unpaired_electrons_tried_in_either_method": [1, 3, 5], "starts": {"HSE06": 3, "r²SCAN": 23}, "largest_force_ev_per_angstrom": 0.051, "relaxed_positions_of_atoms_that_moved_over_0.15_angstrom": {"O1": [6.92, 2.38, 7.29], "O6": [6.3, 2.16, 0.65], "O7": [4.93, 1.0, 2.56], "O12": [0.52, 2.11, 5.04], "O13": [9.72, 10.01, 6.9], "O15": [1.97, 10.49, 0.29], "O18": [3.26, 10.82, 6.22], "O19": [2.86, 3.63, 0.38], "O22": [10.99, 9.6, 0.91], "O23": [8.26, 1.17, -0.78], "O25": [7.27, 1.1, 4.98], "O27": [1.21, 5.63, 0.65], "O28": [11.06, 7.82, 6.06], "O29": [10.88, -0.17, 5.27], "O30": [2.41, 1.71, 2.3], "O32": [10.69, 6.32, 10.29], "O35": [3.86, 1.24, 0.17], "O40": [5.59, 11.3, 0.55], "O41": [9.33, -0.34, 1.16], "O45": [9.85, 7.86, 8.38], "O46": [5.85, 10.69, 5.87], "O47": [10.61, 4.66, 0.32], "O49": [5.9, 2.43, 9.68], "O61": [11.45, 6.97, 1.3], "O69": [-0.5, 0.34, 3.27], "O70": [1.08, 11.36, 4.72], "O71": [10.92, 8.62, 3.26], "O72": [1.34, 6.62, 6.16], "Si73": [6.76, 2.21, 10.99], "Si75": [11.18, 7.21, 9.07], "Si76": [-0.18, 8.76, 2.39], "Si78": [11.6, 5.88, 0.13], "Si81": [9.78, 8.39, 6.87], "Si87": [10.15, 10.68, 1.77], "Si92": [9.32, 11.2, 5.93], "Si97": [2.57, 2.08, 0.72], "Si99": [0.12, 0.57, 4.74], "Fe109": [9.39, 9.37, 3.71]}}, {"charge": "0", "unpaired_electrons": 4, "carriers": "on or beside the defect", "lowest_of_the_charges_tried_at_fermi_levels": "above 3.79 eV", "formation_energy_in_r2scan_ev": 2.41, "bonds_of_the_added_Fe": "O at 1.86, O at 2.12, Si at 2.35 Å", "atoms_with_most_spin": [{"atom": "Fe109", "spin": 3.68}, {"atom": "O71", "spin": 0.15, "from_the_added_atom_angstrom": 1.9, "bonds": "Si at 1.60, Fe at 1.86 Å"}], "unpaired_electrons_tried_in_either_method": [0, 2, 4], "starts": {"HSE06": 1, "r²SCAN": 24}, "largest_force_ev_per_angstrom": 0.04, "relaxed_positions_of_atoms_that_moved_over_0.15_angstrom": {"O1": [6.89, 2.43, 7.38], "O5": [4.07, 9.84, 1.97], "O8": [8.85, 0.71, 7.04], "O13": [9.85, 10.07, 6.8], "O19": [2.95, 3.65, 0.28], "O22": [11.22, 9.58, 1.06], "O23": [8.27, 1.12, -0.67], "O26": [2.83, 5.64, 10.55], "O27": [1.24, 5.59, 0.53], "O28": [10.95, 7.81, 5.9], "O29": [10.67, 0.19, 5.28], "O30": [2.43, 1.83, 2.25], "O32": [10.69, 6.24, 10.17], "O35": [3.9, 1.23, 0.15], "O38": [3.63, 5.65, 7.05], "O40": [5.67, 11.3, 0.53], "O41": [9.46, -0.46, 1.12], "O42": [0.78, 4.09, 9.83], "O43": [2.97, 8.07, 0.35], "O45": [9.91, 7.95, 8.35], "O46": [5.56, 10.77, 5.73], "O47": [10.64, 4.63, 0.29], "O48": [4.15, 7.89, 9.94], "O54": [6.53, 8.98, 1.29], "O56": [3.35, 0.92, 4.66], "O60": [1.24, 1.76, -0.01], "O61": [11.56, 6.96, 1.17], "O62": [8.03, 10.61, 5.06], "O64": [8.37, 7.95, 6.17], "O65": [1.64, 8.93, 2.42], "O69": [-0.51, 0.4, 3.25], "O71": [9.55, 9.76, 3.08], "O72": [1.3, 6.65, 6.08], "Si76": [0.02, 8.66, 2.5], "Si78": [11.64, 5.86, 0.04], "Si80": [5.64, 10.25, 1.78], "Si81": [9.73, 8.48, 6.85], "Si87": [10.21, 10.57, 1.87], "Si91": [1.69, 4.61, 11.06], "Si92": [9.21, 11.28, 5.92], "Si97": [2.63, 2.11, 0.66], "Si99": [-0.04, 0.67, 4.75], "Si107": [3.54, 6.97, 11.14], "Fe109": [10.63, 8.52, 3.93]}}], "notes_on_the_results": {"warnings": ["HSE06 often shares a hole between two O in silica, as at five of our six sites of Al there, where spin resonance finds it on one."]}}